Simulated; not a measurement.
{"defect": "Al in place of Zn", "passivant": "H", "place": "2.3 Å into the ZnO from interface 1, ZnO(11-20) under amorphous Al₂O₃", "stack": "amorphous Al₂O₃ on ZnO(11-20)", "series": ["H beside an impurity on one Zn site of ZnO (at Zn55) in a stack of amorphous Al₂O₃ on ZnO(11-20), by the impurity"], "model": "The clean cell has 253 atoms and is 11.2 × 10.4 Å in the plane. It repeats 13 Å of ZnO and 12 Å of amorphous Al₂O₃, with no vacuum. The periodic stack has 13 Å of ZnO(11-20), at its own lattice, and 12 Å of amorphous Al₂O₃, with two abrupt interfaces and no hydrogen. The glass was melted and quenched between the crystal's faces, with springs to keep the crystal whole, on the learned potential NEP89, and then annealed on the learned potential PET-MAD, while a restraint kept the layers from polarising along the normal. This one was chosen from 8 that r²SCAN relaxed, by their energies, gaps, built-in fields and odd coordinations. r²SCAN aged it by keeping whichever of 210 local disturbances lowered it without ordering the glass further, and relaxed its atoms and its period. One that lowered it by 0.3 eV, at rough settings, wasn't kept. It is one model of many possible local structures. The disorder of so small a cell leaves a built-in field of about 0.7 V/nm in the film, in HSE06, which shifts its levels with depth.", "method": "Plane-wave PAW DFT in our DFT code, with waves that fade out about a cutoff of 510 eV and end at 561, the one k-point (¼, ¼, ¼) and 0.01 eV of Gaussian smearing. The meta-GGA r²SCAN and the screened hybrid HSE06 each relaxed all the atoms, at a fixed lattice. The learned potential PET-MAD, which knows no charge, relaxed 106 starts of the bare defect and 140 with the passivant, and proposed their forms. Rough neutral single points, and then the relaxed states' orbitals, suggested which charges could be stable with the Fermi level between about 0.0 and 2.8 eV on HSE06's scale below. No charge past ±4 was tried, nor past ±2 in a cell that differs from the clean one only by an O atom or an added H. r²SCAN relaxed the likeliest forms, and any that were built by rule, with the charge +1 or 0 when bare and +2 with the passivant. In each charge that the bare defect or the passivated one held, it also relaxed any new form among the lowest two that another learned potential found from those forms and 32 or more distortions. For the bare and the passivated defect that search had two rounds, whose starts and forms are counted together, repeats included. The second had more and other distortions, and handed up to twice as many forms to r²SCAN. Since the first binding energies suggested that the two cells had settled differently, each was then also started from the other's stable states, with the passivant taken out or put in as ions. HSE06 relaxed the lowest of them, and further starts. Each charge's lowest state was then solved again with a free spin and a search for lower electronic states. A charge counts only if it stays at the defect, and its periodic images are removed by this study's own solution of Komsa and Pasquarello's model for layered dielectrics. The single points are only of the charges that HSE06 holds. So small a cell can't show a shallow level. A layer's band edges are calculated apart, in the same functional on a k-mesh, and lined up by the potential at its inner atoms. They are the bulk material's, and lack a thin layer's confinement, though a monolayer's are those of the lone sheet. A crystal's have r²SCAN's shift from spin–orbit coupling, which nothing else has, and a glass's lie in the tails of its bands. No energy has vibrations or temperature.", "known_errors": "Against 10 measured activation energies of H₂'s reaction with dangling bonds and of the H's loss, with zero-point terms, HSE06 was 0.35 eV off on average (16% of their size). That missed our marks, but beat predicting no change between like cases. The others' mean misses were: HISS 0.36 eV (17%), r²SCAN 0.39 eV (18%). At the Si and Ge of a channel, its barriers counted from H₂ in the gas were on average 0.33 eV too low (21%), and its energies to free an H atom 0.48 eV too high (18%). Some of the measured barriers count from H₂ dissolved in the oxide, which could move that first error by 0.1 eV (6%) either way. Those are all in Si, SiGe, SiC or SiO₂, and no other material's, passivant's or step's energy was checked. r²SCAN's anharmonic X–H stretches were on average 2.6% from 12 measured ones, some of them on free surfaces. That failed our check, as it did no better between like cases than predicting no change. Against 10 measured levels of dangling bonds at Si and SiC under SiO₂, HSE06 was 0.58 eV off on average (28% of the gap). That failed our check, as it did no better between like cases than predicting no change. On Si its +1/0 levels were on average 0.31 eV too low (28%), and its 0/−1 levels 0.13 eV too high (12%). On SiC those of a C adatom over a second-layer C, which may not be the measured centre, were 2.01 eV too high (62%). Against 46 measured levels of main-group defects in bulk crystals, placed in the middle of such stacks' channels, HSE06 gave a value for 43, and was 0.13 eV off on average (7% of the gap). That missed our marks, but beat predicting no change between like cases. Against 24 measured levels of transition metals placed likewise, HSE06 was 0.18 eV off on average (13% of the gap). That passed our check. Against 9 measured levels in insulators, which are less surely assigned, HSE06 gave a value for 7, and was 0.54 eV off on average (8% of the insulator's calculated gap), mostly too low. That missed our marks, but beat predicting no change between like cases. Against 36 measured valence offsets at insulators, HSE06 was 0.73 eV off on average (36% of their size), mostly too low. That missed our marks, but beat predicting no change between like cases. HSE06's isotropic hyperfine couplings were a median of 22% from 9 measured ones. That missed our marks, but beat predicting no change between like cases. This stack's HSE06 barrier for holes from ZnO into amorphous Al₂O₃, as a mean over its interfaces, is 0.93 eV (85%) under the median of 2 laboratories' measurements. A 4×4 k-mesh moved r²SCAN's formation energies of seven defects by up to 0.03 eV (about 1%) in a stack on Si that is 12 Å wide, and a Si vacancy's by 0.18 eV (about 5%) in one of 11 Å. The search for forms had one round unless the method says two, and it can miss a lower one, above all in a glass. After one round, a harder search put some charge over 0.1 eV lower in r²SCAN in 18 of 70 random defects, by 0.55 eV on average (19% of those formation energies) and up to 1.3. After two, a third round did so in 8 of 50 others, by 0.47 eV on average (23% of those formation energies) and up to 1.0. A state with fewer than two unpaired electrons had our DFT code's light search for lower electronic states, and its standard one lowered none of 180 such states. In 139 defects, VASP's r²SCAN levels on the same structures differed by 0.02 eV on average (0.8% of the first layer's HSE06 gap). In 73 cases drawn at random, a wider search from another seed found a passivated form over 0.1 eV lower in r²SCAN for 21, by up to 3.44 eV (74% of its binding energy). In 69 cases, VASP's r²SCAN binding energy on the same structures differed by 0.03 eV on average (0.5%).", "notes": ["The lone interstitial: In HSE06's charge +1 it brings the new bond O79–H254.", "In HSE06 the valence band of amorphous Al₂O₃ reaches into the gap of ZnO, to 0.26 eV, so a level or a Fermi level under that lies in that band.", "Bare: None of the other charges that were tried gave HSE06 a deep level in that range. This cell can't show a shallow level.", "With the passivant: No other charge was run, as no form had an orbital at the defect that could take one in that range. This cell can't show a shallow level."], "conventions": "Edges, levels and orbitals count from each functional's own valence edge of ZnO, where that layer comes nearest to the bare defect, though a lone interstitial inside that layer counts from the edge at its own place. A built-in field makes that edge vary with depth, which moves any energy that changes the charge. A binding energy is what it takes to remove the passivant, and a reaction energy is negative where passivation gives energy off. An energy at an edge or at mid-gap has the Fermi level there in ZnO, and each defect in its lowest held charge. Atoms keep their numbers in the clean stack, added ones follow those, and z runs across the layers. Each near atom is at its periodic image nearest the defect, so a bond may cross the cell's edge. An IAO charge is an atom's charge in our DFT code's intrinsic atomic orbitals.", "band_edges_eV": {"HSE06": {"ZnO": {"valence": 0.0, "conduction": 2.52}, "amorphous Al₂O₃": {"valence": 0.26, "conduction": 5.7}}, "HISS": {"ZnO": {"valence": 0.0, "conduction": 3.44}, "amorphous Al₂O₃": {"valence": 0.17, "conduction": 6.68}}, "TASK": {"ZnO": {"valence": 0.0, "conduction": 2.21}, "amorphous Al₂O₃": {"valence": 0.05, "conduction": 6.17}}, "r²SCAN": {"ZnO": {"valence": 0.0, "conduction": 1.24}, "amorphous Al₂O₃": {"valence": 0.14, "conduction": 4.52}}, "G₀W₀ from HSE06, in the bulk crystal, on HSE06's scale, with no like correction to the defect's levels": {"known_error": "G₀W₀'s edges aren't shown to be better than the hybrids'. It has no vertex terms or vibrations, its gap of Si is 1.41 eV, or 26% over the 1.12 measured at room temperature, and a start from r²SCAN made seven crystals' gaps 6 to 15% narrower.", "ZnO": {"valence": -1.18, "conduction": 2.63}}}, "binding_energy_eV": {"against a free H atom": {"at the valence edge": {"HSE06": 4.34, "HISS": 4.9, "r²SCAN": 3.41}, "at mid-gap": {"HSE06": 3.08, "HISS": 3.18, "r²SCAN": 2.79}, "at the conduction edge": {"HSE06": 1.82, "HISS": 1.46, "r²SCAN": 2.17}}}, "reaction_energy_at_mid-gap_eV": {"exchanging atoms with H₂ molecules": {"HSE06": -0.82, "HISS": -0.91, "r²SCAN": -0.45}}, "effect on the gap of ZnO": {"bare, it has the charge +1 across the gap, as a fixed charge or an ionised donor; with the passivant, it has the charge +2 across the gap, as a fixed charge or an ionised donor": ["HSE06", "HISS", "r²SCAN"]}, "lowest_held_charges_as_the_Fermi_level_rises_through_that_gap": {"bare": {"HSE06": ["+1"], "HISS": ["+1"], "TASK": ["+1"], "r²SCAN": ["+1"]}, "passivated": {"HSE06": ["+2"], "HISS": ["+2"], "r²SCAN": ["+2"]}}, "charge_transition_levels_eV": {"bare": "No deep level was found.", "passivated": "No deep level was found."}, "agreement_of_the_functionals": {"spread_of_the_binding_energy_at_mid-gap": "0.39 eV, or 13% of HSE06's binding energy", "all_give_the_reaction_with_the_elements_one_sign": true, "all_give_one_effect_on_the_gap": true}, "bare_at_mid-gap_in_HSE06": [{"charge": "+1", "net_spin_moment_mu_B": 0, "atoms": [{"atom": "Al254", "bonds_angstrom": {"O250": 1.734, "O83": 1.797, "O109": 1.803, "O104": 1.81}, "bond_angles_degrees": [104.1, 108.2, 108.5, 109.2, 111.6, 115.0], "iao_charge": 1.11}, {"atom": "Al150", "bonds_angstrom": {"O206": 1.725, "O241": 1.766, "O128": 1.783, "O224": 1.862}, "bond_angles_degrees": [97.1, 100.4, 104.3, 111.0, 119.5, 121.6], "iao_charge": 1.29, "iao_charge_in_the_clean_stack": 1.22}, {"atom": "O250", "bonds_angstrom": {"Al254": 1.734, "Zn61": 1.922, "Zn60": 1.938}, "bond_angles_degrees": [105.4, 121.2, 126.5], "iao_charge": -1.18, "iao_charge_in_the_clean_stack": -1.24}, {"atom": "Al176", "bonds_angstrom": {"O218": 1.739, "O241": 1.747, "O240": 1.769, "O238": 1.813}, "bond_angles_degrees": [90.7, 97.0, 101.7, 105.6, 114.9, 146.8], "iao_charge": 1.24, "iao_charge_in_the_clean_stack": 1.25}, {"atom": "O207", "bonds_angstrom": {"Al170": 1.763, "Al142": 1.867, "Al175": 1.87}, "bond_angles_degrees": [94.5, 97.2, 164.0], "iao_charge": -0.9, "iao_charge_in_the_clean_stack": -0.88}], "new_bonds_angstrom": {"O83–Al254": 1.8, "O104–Al254": 1.81, "O109–Al254": 1.8, "Al150–O224": 1.86, "O250–Al254": 1.73}, "broken_bonds_angstrom": {"Al150–O250": 2.96, "Al176–O207": 2.64}, "largest_move_of_a_host_atom_angstrom": {"within 5 Å": 0.82, "beyond": 0.25}, "included_correction_for_periodic_images_eV": 0.1}], "passivated_in_HSE06": [{"charge": "+2", "net_spin_moment_mu_B": 0, "atoms": [{"atom": "Al254", "bonds_angstrom": {"O250": 1.76, "O83": 1.796, "O109": 1.806, "O104": 1.807}, "bond_angles_degrees": [100.1, 107.5, 108.5, 109.6, 112.4, 118.3], "iao_charge": 1.13}, {"atom": "H255", "bonds_angstrom": {"O110": 0.969}, "iao_charge": 0.33}, {"atom": "Zn61", "bonds_angstrom": {"O250": 1.915, "O194": 1.963, "O206": 1.989, "O252": 2.032}, "bond_angles_degrees": [101.0, 101.7, 105.7, 114.7, 114.7, 118.6], "iao_charge": 1.52, "iao_charge_in_the_clean_stack": 1.5}, {"atom": "O110", "bonds_angstrom": {"H255": 0.969, "Zn53": 2.039, "Zn47": 2.041, "Zn52": 2.052}, "bond_angles_degrees": [92.6, 94.3, 108.3, 118.4, 118.8, 121.9], "iao_charge": -1.12, "iao_charge_in_the_clean_stack": -1.44}, {"atom": "Al150", "bonds_angstrom": {"O241": 1.758, "O206": 1.773, "O128": 1.774, "O224": 1.813}, "bond_angles_degrees": [100.8, 103.5, 104.0, 106.7, 118.3, 121.5], "iao_charge": 1.29, "iao_charge_in_the_clean_stack": 1.22}, {"atom": "O250", "bonds_angstrom": {"Al254": 1.76, "Zn61": 1.915, "Zn60": 1.974}, "bond_angles_degrees": [105.9, 118.4, 134.2], "iao_charge": -1.17, "iao_charge_in_the_clean_stack": -1.24}, {"atom": "Al176", "bonds_angstrom": {"O218": 1.736, "O241": 1.753, "O240": 1.765, "O238": 1.813}, "bond_angles_degrees": [91.1, 97.2, 101.4, 105.4, 115.7, 146.3], "iao_charge": 1.24, "iao_charge_in_the_clean_stack": 1.25}, {"atom": "O207", "bonds_angstrom": {"Al170": 1.763, "Al142": 1.872, "Al175": 1.873}, "bond_angles_degrees": [94.5, 96.8, 163.9], "iao_charge": -0.9, "iao_charge_in_the_clean_stack": -0.88}], "new_bonds_angstrom": {"Zn61–O206": 1.99, "O83–Al254": 1.8, "O104–Al254": 1.81, "O109–Al254": 1.81, "O110–H255": 0.97, "Al150–O224": 1.81, "O250–Al254": 1.76}, "broken_bonds_angstrom": {"Zn61–O110": 2.97, "Al150–O250": 3.23, "Al176–O207": 2.65}, "largest_move_of_a_host_atom_angstrom": {"within 5 Å": 0.9, "beyond": 0.26}, "included_correction_for_periodic_images_eV": 0.39, "near_atoms_angstrom": {"O250": [-0.34, -0.4, 0.93], "H255": [1.47, -0.3, 0.22], "Al254": [-1.47, 0.3, -0.22], "O83": [-0.73, -0.23, -1.77], "O110": [2.21, -0.45, -0.4], "Zn47": [1.18, 0.34, -1.97], "Zn61": [0.93, 0.32, 2.17], "O104": [-1.49, 2.11, -0.15], "Zn60": [-0.59, -2.29, 1.45], "Zn42": [-0.63, -2.28, -1.81], "O252": [1.28, 2.22, 1.55], "O109": [-3.19, -0.26, -0.18], "Zn52": [2.21, -2.49, -0.14], "Zn41": [-0.63, 2.92, -1.81], "O203": [1.28, -2.98, 1.65], "O194": [2.54, -0.72, 2.57], "O128": [-2.73, -0.58, 2.63], "O206": [-0.06, 0.17, 3.89], "O241": [-1.89, 2.06, 2.85], "Zn50": [-3.36, -2.28, -0.15], "Zn53": [4.09, 0.24, -0.02], "Al150": [-1.78, 0.51, 3.66], "Zn49": [-3.36, 2.93, -0.21], "O238": [-4.25, 2.19, 1.42], "Al176": [-3.43, 2.91, 2.87], "O224": [-2.9, 0.7, 5.08], "O240": [-3.02, 4.62, 2.75], "O218": [-4.86, 3.28, 3.78], "Al142": [-2.31, 1.98, 6.38], "O207": [-3.04, 3.43, 5.44], "Al170": [-1.7, 4.54, 5.72], "Al175": [-4.19, 4.74, 4.77]}}], "hydrogen's_vibrations_in_r²SCAN": {"charge": "+2", "stretches_with_only_that_bond's_atoms_moving_per_cm": [{"bond": "O110–H255", "length_angstrom": 0.972, "with_H": {"harmonic": 3585, "anharmonic_fundamental": 3362}, "with_D": {"harmonic": 2610, "anharmonic_fundamental": 2491}}], "harmonic_modes_of_its_H_with_all_other_atoms_held_per_cm": [672, 854, 3486], "their_zero_point_energy_eV": {"H": 0.311, "D": 0.22}}, "higher_forms_with_the_passivant": {"charge +2": {"HSE06": [{"eV_higher": 0.04, "net_spin_moment_mu_B": 0, "new_bonds_angstrom": {"O83–Al254": 1.76, "O104–Al254": 1.78, "O109–Al254": 1.78, "Al150–O224": 1.8, "O250–Al254": 1.82, "O250–H255": 1.0}, "broken_bonds_angstrom": {"Al150–O250": 3.07, "Al176–O207": 2.69}}], "r²SCAN": [{"eV_higher": 0.04, "net_spin_moment_mu_B": 0, "new_bonds_angstrom": {"O83–Al254": 1.76, "O104–Al254": 1.79, "O109–Al254": 1.78, "Al150–O224": 1.8, "O250–Al254": 1.82, "O250–H255": 1.01}, "broken_bonds_angstrom": {"Al150–O250": 3.07, "Al176–O207": 2.74}}, {"eV_higher": 0.12, "net_spin_moment_mu_B": 0, "new_bonds_angstrom": {"Zn61–O206": 2.09, "O83–Al254": 1.8, "O104–Al254": 1.81, "O109–Al254": 1.8, "O110–H255": 0.97, "Al150–O224": 1.84, "O250–Al254": 1.74}, "broken_bonds_angstrom": {"Zn61–O110": 2.96, "Al150–O250": 3.13, "Al176–O207": 2.61}}, {"eV_higher": 0.32, "net_spin_moment_mu_B": 0, "new_bonds_angstrom": {"Zn61–O206": 2.17, "O83–Al254": 1.78, "O104–Al254": 1.79, "O109–Al254": 1.77, "Al150–O224": 1.84, "O250–Al254": 1.84, "O250–H255": 1.0}, "broken_bonds_angstrom": {"Al150–O250": 3.2, "Al176–O207": 2.68}}, {"eV_higher": 0.47, "net_spin_moment_mu_B": 0, "new_bonds_angstrom": {"Zn52–O98": 2.25, "O83–Al254": 1.8, "O104–Al254": 1.81, "O109–Al254": 1.8, "O110–H255": 0.97, "Al150–O224": 1.86, "O250–Al254": 1.74}, "broken_bonds_angstrom": {"Zn52–O110": 3.05, "Al150–O250": 3.01, "Al176–O207": 2.63}}, {"eV_higher": 0.93, "net_spin_moment_mu_B": 0, "new_bonds_angstrom": {"O83–Al254": 1.86, "O83–H255": 0.97, "O104–Al254": 1.79, "O109–Al254": 1.78, "Al150–O224": 1.85, "O250–Al254": 1.72}, "broken_bonds_angstrom": {"Zn47–O83": 3.05, "Al150–O250": 3.06, "Al176–O207": 2.58}}]}}, "run_times": ["r²SCAN relaxation in our DFT code, 25 runs (253 to 254 atoms): 65 to 318 s each on 16 vCPUs (AMD EPYC, AMD EPYC 9755, Intel Xeon).", "search of the defect's forms with the learned potential PET-MAD, 6 runs (253 to 254 atoms): 266 to 628 s each on 16 vCPUs (AMD EPYC, Intel Xeon).", "r²SCAN single point with a search for lower states in our DFT code, 4 runs (253 to 254 atoms): 106 to 646 s each on 16 vCPUs (AMD EPYC, Intel Xeon).", "r²SCAN rough single points on the proposed forms in our DFT code, 19 runs (253 to 254 atoms): 83 to 189 s each on 16 vCPUs (AMD EPYC, AMD EPYC 9755, AMD EPYC 9R45, Intel Xeon, Intel Xeon 6975P-C, Intel Xeon Platinum 8488C).", "r²SCAN relaxation in our DFT code, 21 runs (253 to 254 atoms): 10 to 22 s each on one H100.", "relaxations with a learned potential, and not DFT, 11 runs (253 to 254 atoms): 7 to 22 s each on one shared H100.", "r²SCAN single point with a search for lower states in our DFT code, 2 runs (253 to 254 atoms): 11 s each on one H100.", "HSE06 relaxation in our DFT code, 6 runs (253 to 254 atoms): 237 to 936 s each on 16 vCPUs (AMD EPYC, Intel Xeon, Intel Xeon 6975P-C).", "HSE06 single point with a search for lower states in our DFT code (253 atoms): 45 s on one H200.", "HSE06 relaxation in our DFT code, 4 runs (253 to 254 atoms): 14 to 25 s each on one H100.", "HSE06 single point with a search for lower states in our DFT code, 2 runs (253 to 254 atoms): 33 s each on one H100.", "HISS single point with a search for lower states in our DFT code, 2 runs (253 to 254 atoms): 48 s each on one H100.", "HISS single point with a search for lower states in our DFT code (253 atoms): 56 s on one H200.", "TASK single point with a search for lower states in our DFT code (253 atoms): 12 s on one H100.", "TASK single point with a search for lower states in our DFT code (253 atoms): 144 s on 16 vCPUs (AMD EPYC).", "r²SCAN displacements of hydrogen in our DFT code (254 atoms): 612 s on 16 vCPUs (AMD EPYC 9755).", "HSE06 single point with a search for lower states in our DFT code, 3 runs (254 atoms): 649 to 1,034 s each on 32 vCPUs (AMD EPYC, AMD EPYC 9755)."]}